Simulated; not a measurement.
{"formula": "TiPtSi", "space_group": "Pnma", "property": "plasma frequency and Fermi velocity", "method": {"name": "r²SCAN", "program": "The DFT code and BoltzTraP2 26.3.1", "known_error": "In our tests on 28 metals, its plasma frequencies missed the measured ones by 13% in the median and were mostly too high, most of all in the magnets Fe and FeSn, at 1.7 and 2.6 times the measured."}, "notes": ["BoltzTraP2 interpolated the bands from 1344 irreducible k-points. The sums over the Fermi surface are at 300 K, without spin–orbit coupling. The plasma frequency is Drude's, unscreened. All electrons are taken to have one mean free path λ, which isn't calculated. Correlations that make electrons heavier are left out."], "caution": "Some of these results are doubtful; see the notes after them.", "structure": {"cell": {"a": 6.353, "b": 3.792, "c": 7.346}, "sites": [["Ti", "4c", 0.0268, 0.25, 0.174], ["Pt", "4c", 0.1478, 0.25, 0.5656], ["Si", "4c", 0.2579, 0.25, 0.8763]], "relaxed_in": "r²SCAN", "starting_structure": "a calculated one from the Materials Project"}, "values": {"plasma_frequency_eV": 1.1, "rms_fermi_velocity_1e5_m_per_s": 2.28, "resistivity_times_mean_free_path_1e-16_ohm_m2": 97.7, "lowest_plasma_frequency_eV": 0.92, "highest_plasma_frequency_eV": 1.24, "resistivity_times_mean_free_path_along_best_axis_1e-16_ohm_m2": 78.7, "resistivity_times_mean_free_path_along_worst_axis_1e-16_ohm_m2": 132}, "ground_state": {"method": "r²SCAN", "program": "dft", "energy_above_hull_meV_per_atom": 0, "magnetic_order": "none"}, "notes_on_the_results": {"notes": ["The plasma frequency is 1.24 eV along b, 1.11 along c and 0.92 along a, with a root mean square of 1.10.", "The resistivity times λ is 78.7 × 10⁻¹⁶ Ω m² along b, 96.1 along c and 132 along a, with a harmonic mean of 97.7.", "In this method it has few carriers, whose number rests on a slight overlap of the bands, so these figures are only rough.", "The remaining notes are on the crystal's structure and ground state.", "The ground state's bands, in r²SCAN, touch or overlap only slightly, and that functional can close a real gap."]}, "run_times": {"this_property": ["r²SCAN single point with band energies, 7 runs (12 atoms, 270 k-points): from 8 s (bands at 84 k-points) to 48 s (bands at 1,344 k-points) on 16 vCPUs (AMD EPYC), summing to 2.3 min.", "BoltzTraP2, band interpolation and Boltzmann transport, 4 runs (12 atoms, 6 bands): from 2 s (495 irreducible k-points) to 13 s (1,344 irreducible k-points) on 4 vCPUs (AMD EPYC), summing to 23 s.", "Together these used 38 vCPU-minutes."]}}